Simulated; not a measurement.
{"formula": "LiCr2TiSe6", "space_group": "P-3m1", "property": "plasma frequency and Fermi velocity", "method": {"name": "r²SCAN+rVV10", "program": "The DFT code and BoltzTraP2 26.3.1", "known_error": "In our tests on 28 metals, its plasma frequencies missed the measured ones by 13% in the median and were mostly too high, most of all in the magnets Fe and FeSn, at 1.7 and 2.6 times the measured."}, "notes": ["BoltzTraP2 interpolated the bands from 362 irreducible k-points. The sums over the Fermi surface are at 300 K, without spin–orbit coupling. The plasma frequency is Drude's, unscreened. All electrons are taken to have one mean free path λ, which isn't calculated. Correlations that make electrons heavier are left out.", "These are the figures of the magnetic order that is given, and can change much with that order.", "The remaining notes are on the crystal's structure and ground state.", "Without a U, r²SCAN+rVV10 can turn an insulating sulfide or selenide with moments into a metal, as r²SCAN did GaV₄S₈ in our tests, though most such metals had no gap in HSE06 either.", "r²SCAN+rVV10 can give a metal moments that are too large, or that the real one lacks, and can choose the wrong order."], "caution": "The crystal's structure or ground state is in some doubt; see the notes after the results.", "structure": {"cell": {"a": 3.583, "c": 17.958}, "sites": [["Li", "1a", 0, 0, 0], ["Cr", "2c", 0, 0, 0.1786], ["Ti", "1b", 0, 0, 0.5], ["Se", "2d", "1/3", "2/3", 0.0958], ["Se", "2d", "1/3", "2/3", 0.4165], ["Se", "2d", "1/3", "2/3", 0.7448]], "relaxed_in": "r²SCAN+rVV10", "starting_structure": "a calculated one, made by putting other elements into a structure from the Materials Project or the Crystallography Open Database and relaxing it with the learned potential PET-OMat"}, "values": {"plasma_frequency_eV": 1.92, "rms_fermi_velocity_1e5_m_per_s": 3.05, "resistivity_times_mean_free_path_1e-16_ohm_m2": 42.8, "lowest_plasma_frequency_eV": 0.34, "highest_plasma_frequency_eV": 2.33, "resistivity_times_mean_free_path_along_best_axis_1e-16_ohm_m2": 28.9, "resistivity_times_mean_free_path_along_worst_axis_1e-16_ohm_m2": null}, "ground_state": {"method": "r²SCAN+rVV10", "program": "dft", "energy_above_hull_meV_per_atom": 22, "magnetic_order": "antiferromagnetic", "kind_of_order_is_decided_in_this_method": false}, "notes_on_the_results": {"notes": ["The plasma frequency is 2.33 eV in the ab plane and 0.34 along c, with a root mean square of 1.92. On their own k-mesh, these sums have 0.30 states per eV and atom at the Fermi level.", "The resistivity times λ is 28.9 × 10⁻¹⁶ Ω m² in the ab plane and 1400 along c, with a harmonic mean of 42.8. A product of over 999 isn't given as a value, since it is only rough, and the k-mesh's noise can make it far too low.", "The remaining notes are on the crystal's structure and ground state.", "The crystal's relaxation moved far from the starting structure.", "The magnetic order is undecided, since the lowest states are too close to rank with confidence."]}, "run_times": {"this_property": ["r²SCAN+rVV10 single point with band energies, 7 runs (20 atoms, 392 k-points, spin-polarised): from 50 s (bands at 74 k-points) to 5.0 min (bands at 320 k-points) on 16 vCPUs (Intel Xeon), summing to 15 min.", "BoltzTraP2, band interpolation and Boltzmann transport, 4 runs (20 atoms): from 3 s (32 bands, 27 irreducible k-points) to 10 s (32 bands, 362 irreducible k-points) on 4 vCPUs (AMD EPYC), summing to 22 s.", "Together these used 4.1 vCPU-hours."]}}